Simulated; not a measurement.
{"formula": "NiRh4", "space_group": "I4/m", "property": "barrier to an atom's migration", "of": {"atom": "Rh", "mechanism": "vacancy", "path": "the easiest"}, "method": {"name": "r²SCAN in a supercell, on paths from nudged elastic bands in the learned potential PET-OMat", "program": "The DFT code, with UPET 0.3.1 and ASE 3.30 for the paths", "known_error": ""}, "notes": ["The barrier is the least energy, above the lowest form of one isolated vacancy, at which the hops that were found join into an endless path. The energy to make the vacancy, its binding to other defects, and zero-point motion are left out.", "The supercell has 80 atoms and repeats every 11.3 Å, with the crystal's lattice held. The vacancy is neutral, since the crystal is a metal.", "Each energy has its own size correction, for the strain between the defect and its periodic copies, which the potential finds in a cell of 320 atoms.", "The search follows a limited number of forms and hops, and can miss a lower path.", "Fixed settings of the search for hops, unless a run says otherwise: BFGS relaxes the defect's forms to 0.015 eV/Å or for 150 steps, whichever comes first. Each hop is first relaxed halfway along, in up to 5 of the roomiest ways past the atoms in between. Only hops that may bear on a barrier, and a few more, get a band, by one of those ways. Another way gets one only if its middle lies below that band's top, so a lower way can be missed. A band starts with 5 to 9 images between its ends, and has springs of 1 eV/Å² and the improved tangent. FIRE moves it to 0.3 eV/Å or for 25 steps, and then, with its top image climbing and looser limits for the others, to 0.04 eV/Å or for 80 steps. A band that passes a resting place is split there. A top image that hasn't settled is then moved on its own, by BFGS. A hop is given up if its ends relax to other places, if over 0.12 eV/Å is left on its top image, or if an atom jumps over 2.2 Å between images. In a larger cell BFGS relaxes each form and saddle to 0.01 eV/Å or for 110 steps, with a saddle kept from moving along its unstable mode, or along its band if none is found. It counts as lost there if its fastest atom's distance to one of its 4 nearest neighbours changes by over 0.3 Å. Any band still running 120 minutes into the search is stopped, and so is any relaxation at 180 minutes.", "Fixed settings of the denser bands in PET-OMat: up to 12 hops that still have no saddle, and may decide the easiest path or the barrier that was asked for, get such bands from two starts, and keep the lower. Those have 7 to 35 images between their ends, whatever number the run has set, and springs of 5 eV/Å². FIRE moves them whole for up to 250 steps, and only then do their top images climb, by BFGS. They are given up 220 minutes into the search, and in this potential the search's other two limits on time are 180 minutes longer than usual.", "Fixed settings of DFT's correction of a hop: it takes up to 10 quasi-Newton steps, which start from the potential's force constants and move no atom over 0.2 Å. They end once the next is predicted to change the energy by under 0.02 eV, or 0.06 after the last that is allowed, and that change is added. A saddle whose first forces reach 0.15 eV/Å (rms) is also tested by a step off it, if any step is left.", "The remaining notes are on the crystal's structure and ground state.", "r²SCAN can give a metal moments that are too large, or that the real one lacks, and can choose the wrong order."], "caution": "Some of these results are doubtful; see the notes after them.", "structure": {"cell": {"a": 5.938, "c": 3.744}, "sites": [["Ni", "2a", 0, 0, 0], ["Rh", "8h", 0.2023, 0.3984, 0]], "relaxed_in": "r²SCAN", "starting_structure": "a calculated one from the Alexandria database"}, "values": {"barrier_eV": 1.47, "path_crosses_the_crystal": "in all three directions", "hops_calculated_in_DFT": [{"between": "two Rh sites", "length_Å": 2.63, "saddle_above_the_lowest_form_eV": 1.47}, {"between": "two Rh sites", "length_Å": 2.67, "saddle_above_the_lowest_form_eV": 1.71}], "neighbours_of_the_moving_atom": {"at_the_limiting_saddle": "2 Ni at 2.43 Å and 6 Rh at 2.45 to 2.85 Å", "nearest_other_atom_there": "Rh at 3.45 Å", "nearest_Ni_there_had_they_not_moved": "2.30 Å", "nearest_Ni_when_it_is_on_its_lattice_site": "3 at 2.65 Å"}, "size_correction_in_the_barrier_eV": 0.01, "by_the_learned_potential_alone": {"barrier_eV": 1.47, "energies_along_the_limiting_hop_without_size_correction_eV": [0.0, 0.39, 1.1, 1.46, 1.18, 0.45, 0.0], "limiting_hop_bows_by_Å": 0.0}}, "ground_state": {"method": "r²SCAN", "program": "dft", "energy_above_hull_meV_per_atom": 26, "magnetic_order": "ferromagnetic"}, "notes_on_the_results": {"notes": ["The potential's own figures, the neighbours at the saddle and the size corrections come from structures that the learned potential PET-OMat relaxed and DFT didn't. The potential was trained on PBE.", "For the lowest vacancy, the limiting saddle and the other saddle, DFT's energy is that of a structure which the potential relaxed and DFT didn't, since DFT's forces on it were already small. The path that was followed crosses the crystal along c. With other hops, which only the potential followed here and puts no higher than the limiting one, a path crosses the crystal in all three directions. Only hops between Rh's own sites were tried, though in an alloy a path through another element's may be lower.", "The supercell's net moment is 28.4 μB with the vacancy at rest, and 29.7 at the saddle, where the moving Rh has 0.6. Each was started from one pattern of spins, and other states of the spins or orbitals, which weren't searched, could shift the barrier.", "On the potential's vacancy and saddle, r²SCAN found forces of 0.05 eV/Å (rms), for which the change from relaxing, under 0.02 eV, was only estimated.", "Of 7 candidate hops, the potential has a finished band for 4. The search dropped 2 of the 7 beforehand, for lying over about 5 eV halfway or for sliding to another resting place. With no correction for the cell's size, it has the limiting hop's top at 1.46 eV. The lowest hops that this calculation left to the potential are one of 2.64 Å along ⟨120⟩, with its top at 1.45 eV; one of 2.69 Å along ⟨120⟩, at 2.04 eV. Those with no finished band include one of 3.74 Å in the ab plane, whose roughly relaxed middle lies at 4.88 eV.", "Joining hops into one network in all three directions takes 1.47 eV, by a calculation that rests partly on structures which only the potential relaxed.", "To the potential this lattice is squeezed, with a mean pressure of 4.9 GPa, which can shift its own values. PET-OMat takes no spins as input, and learned mostly from parallel ones.", "In the supercell the potential has 1.46 eV for the saddle that limits its own easiest path, and on the same structures, with no atom moved, a second potential, MACE-MPA-0, has 1.34 eV."]}, "run_times": {"this_property": ["The learned potential PET-OMat, relaxations and nudged elastic bands for a vacancy's hops, then single points of the smaller cell in MACE-MPA-0 (79 atoms, at least 4 paths, minima and saddles relaxed again with 319 atoms): 2.1 min on 16 vCPUs (Intel Xeon).", "The learned potential PET-OMat, finite-difference Hessian to precondition DFT's steps, 3 runs (79 atoms): 41 to 56 s each on 4 vCPUs (AMD EPYC), summing to 2.3 min.", "r²SCAN single point, 3 runs (79 atoms, 4×4×4 k-mesh, spin-polarised): 4.6 to 17 min each on 16 vCPUs, summing to 27 min.", "Together these used 8.0 vCPU-hours."]}}